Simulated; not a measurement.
{"formula": "MgZn7Se8", "space_group": "F-43m", "property": "a dopant's or impurity's charge states, levels and formation energy", "of": {"defect": "F on Se's site", "site": ["Se", "16e", 0.128, 0.128, 0.128]}, "series": ["Guests on Se's site in MgZn7Se8 (F-43m)", "F on Se's site in different crystals"], "results": {"r²SCAN": {"method": {"name": "r²SCAN supercell at one k-point, searched from several starting structures in PBEsol, corrected for its size, and set against HSE06's band edges, with the energies of the states that are stable or nearly so from a larger supercell of 128 atoms", "program": "VASP 6.6.1 for the supercells and the alignment of the band edges, and our DFT code for the host's permittivities, gap in HSE06 and competing phases, with our own scripts for the search, the relaxations and the size correction", "known_error": "As it's run here, 16 levels of single donors were 0.12 eV from measured ones on average, or 39% of their mean depth. It gave no value for 4 more, which may be the harder ones. The tests of the method as it's run here weren't blind: the calculation, and our rules for which values count, were refined after results on those cases had been seen, though nothing was fitted to them. With earlier builds and no larger supercell, a blind test missed our pass mark on 20 donors, whose depths were 0.15 eV from measured ones on average (75% of the mean depth). Formation energies were checked only for 8 interstitial 3d metals in Si, and were 0.43 eV (16%) from measured ones on average, and mostly too low.", "formation_energies": "They are VASP's, all raised by 0.05 eV, which is our DFT code's difference from it on single points at a charge of +1, each with its own elements. That is because VASP's PAW files here are lighter."}, "values": {"host_band_gap_in_HSE06_eV": 2.5, "stable_charges": [1, -1], "transition_levels": [{"charges": "+1/-1", "above_valence_band_eV": 2.08, "below_conduction_band_eV": 0.42}], "formation_energy_with_fermi_level_at_valence_band_top_eV": {"+1": 0.37, "-1": 4.52}, "formation_energy_with_fermi_level_in_mid_gap_eV": 1.62, "growth_for_these_energies": {"favours_the_defect": "most", "chemical_potentials_from_elements_at_0_K_eV": {"F": -5.14, "Se": -1.7}, "in_equilibrium_with": ["the phases into which the crystal would decompose, in its place", "elemental Zn", "solid ZnSe from the Materials Project", "solid MgSe from the Materials Project", "solid MgF₂ from the Materials Project"]}}, "bader_charges": {"method": "Bader's partition of r²SCAN's density in our DFT code, on VASP's structures and spins, in units of e. They are usually much smaller than formal charges.", "by_the_cell's_charge": {"+1": {"guest": -0.87, "atom_that_it_replaces": -1.04, "nearest_neighbours": [{"element": "Mg", "count": 1, "mean_charge": 1.69, "in_the_perfect_crystal": 1.64}, {"element": "Zn", "count": 1, "mean_charge": 0.99, "in_the_perfect_crystal": 0.84}]}, "−1": {"guest": -0.9, "atom_that_it_replaces": -1.04, "nearest_neighbours": [{"element": "Mg", "count": 1, "mean_charge": 1.68, "in_the_perfect_crystal": 1.64}, {"element": "Zn", "count": 1, "mean_charge": 0.98, "in_the_perfect_crystal": 0.84}]}}}, "second_code": {"method": "Our DFT code repeated the stable states in r²SCAN as single points on VASP's structures and spins, with its own PAW files and its own energies of the elements. It then searched each for a lower electronic state, with the spin free and the atoms held. The structures, the band edges, any change in a larger supercell and any hydrogen-like estimate are taken from the first calculation, so those aren't checked.", "levels_above_valence_band": {"(+1/−1)": {"VASP_eV": 2.08, "dft_eV": 2.08, "difference_as_percent_of_the_gap": 0.1}}, "formation_energy_from_the_elements_in_mid_gap": {"VASP_eV": -1.87, "dft_eV": -1.82, "difference_as_percent": 2.6}, "search_by_charge": {"+1": "It found no state more than 0.05 eV lower.", "−1": "It found no state more than 0.05 eV lower."}}}, "HSE06": {"method": {"name": "HSE06 supercell at one k-point, with the atoms relaxed from where r²SCAN left them after a search in PBEsol, and corrected for its size, with r²SCAN's changes of energy in a larger supercell of 128 atoms", "program": "Our DFT code, after the semilocal runs in VASP 6.6.1, with our own scripts for the search, the relaxations and the size correction", "known_error": "As it's run here, 19 levels of single donors were 0.10 eV from measured ones on average, or 32% of their mean depth. It gave no value for 1 more, which may be the harder ones. The tests of the method as it's run here weren't blind: the calculation, and our rules for which values count, were refined after results on those cases had been seen, though nothing was fitted to them. With an earlier build of VASP, no larger supercell and the atoms held, a blind test missed our pass mark on 20 donors, whose depths were 0.13 eV from measured ones on average (59% of the mean depth)."}, "values": {"host_band_gap_eV": 2.5, "stable_charges": [1, -1], "transition_levels": [{"charges": "+1/-1", "above_valence_band_eV": 2.18, "below_conduction_band_eV": 0.32}]}}, "DD-RSH-CAM": {"method": {"name": "DD-RSH-CAM supercell at one k-point, with the atoms relaxed from where r²SCAN left them after a search in PBEsol, and corrected for its size, with r²SCAN's changes of energy in a larger supercell of 128 atoms", "program": "Our DFT code, after the semilocal runs in VASP 6.6.1, with our own scripts for the search, the relaxations and the size correction", "known_error": "As it's run here, 20 levels of single donors were 0.15 eV from measured ones on average, or 50% of their mean depth, and mostly too deep. The tests of the method as it's run here weren't blind: the calculation, and our rules for which values count, were refined after results on those cases had been seen, though nothing was fitted to them. With an earlier build of VASP, no larger supercell and the atoms held, a blind test missed our pass mark on 17 donors, whose depths were 0.19 eV from measured ones on average (79% of the mean depth)."}, "values": {"host_band_gap_eV": 3.2, "stable_charges": [1, -1], "transition_levels": [{"charges": "+1/-1", "above_valence_band_eV": 2.52, "below_conduction_band_eV": 0.68}]}}}, "agreement": "The functionals r²SCAN, HSE06 and DD-RSH-CAM agree that this defect can turn positive (a donor level) or negative (an acceptor level), and that it is stable at a charge of +1 and −1. A level counts here however deep it is, and needn't dope the crystal. The one level that can be compared is (+1/−1): r²SCAN, HSE06 and DD-RSH-CAM put it 83%, 87% and 79% of the way up their gaps, and differ by 8% of the gap. These results aren't independent: the hybrids start from r²SCAN's structures and spins, or from each other's, and try no other charge, and r²SCAN takes HSE06's band edges.", "formation_energy_from_the_elements_in_mid_gap": {"about": "The guest comes from its element at 0 K, and any atom that it replaces returns to its own, so no compound limits their chemical potentials. The Fermi level is in the middle of HSE06's gap, and each method has its own lowest charge there. The elements have r²SCAN's structures and magnetic orders in each method, but for weak moments and moves worth under 0.05 eV, and any change that r²SCAN found in a larger supercell is added in each. Unless it's noted otherwise, the r²SCAN and rev-vdW-DF2 values are VASP's, shifted by our DFT code's difference from it on single points in r²SCAN. The HSE06 value comes from the same code and supercells as its levels, with no dispersion forces. The rev-vdW-DF2 value comes from single points in VASP on r²SCAN's structures and spins, at each charge within 0.5 eV of the lowest in r²SCAN. HSE06's and rev-vdW-DF2's formation energies haven't been checked against measurements.", "r²SCAN": {"program": "VASP, shifted towards our DFT code", "charge": 1, "energy_eV": -1.82}, "HSE06": {"program": "our DFT code", "charge": 1, "energy_eV": -1.85, "by_charge_with_fermi_level_at_valence_band_top_eV": {"+1": -3.1, "−1": 1.26}}, "rev-vdW-DF2": {"program": "VASP, shifted towards our DFT code", "charge": 1, "energy_eV": -1.86}, "agreement": {"on_the_sign": "they agree", "spread_eV": 0.04, "spread_as_percent_of_the_mean_size": 2}}, "explaining_quantities": {"about": "These are for the first supercell, and the charges that came out stable, except those whose energy is only an estimate. Each functional relaxes from the last one's structure, and stops once it's predicted to gain under 8 meV more (16 in r²SCAN, after its first step), so distances may be a few hundredths of an Å off its own minimum, or still the last one's. One k-point can split bonds that should be equal, by as much as 6% for a soft centre in a narrow gap, and so a splitting of that size doesn't show a real distortion. A guest's move off its site may be false too. Orbitals are Kohn–Sham ones at the supercell's one k-point, which misses the band edges, and count from that functional's own valence-band top with no correction for the cell's charge, so they aren't transition levels. The nearest atoms needn't all be bonded.", "host_band_edges_on_r²SCAN's_structure_with_the_mean_potentials_aligned": {"r²SCAN": {"valence_band_top_eV": 0.0, "conduction_band_bottom_eV": 1.95}, "HSE06": {"valence_band_top_eV": -0.34, "conduction_band_bottom_eV": 2.15}}, "host_static_permittivity_in_r²SCAN_principal_values": [9.2, 9.2, 9.2], "r²SCAN": {"moments_and_shares": "within VASP's atomic spheres", "nearest_atoms_of_the_replaced_atom_Å": {"Zn": [2.45, 2.45, 2.45], "Mg": [2.52]}, "by_charge": {"+1": {"nearest_atoms_Å": {"Mg": [1.89], "Zn": [2.06, 3.37, 3.39]}, "guest_off_its_site_Å": 0.65, "largest_move_of_a_host_atom_Å": 0.52, "the_cell's_moment_μB": 0, "highest_filled_orbital": {"eV": -0.19, "percent_on_the_guest": 0}, "lowest_empty_orbital": {"eV": 2.66, "percent_on_the_guest": 1}}, "-1": {"nearest_atoms_Å": {"Mg": [1.86], "Zn": [1.98, 2.98, 3.06]}, "guest_off_its_site_Å": 1.32, "largest_move_of_a_host_atom_Å": 0.85, "the_cell's_moment_μB": 0, "highest_filled_orbital": {"eV": 0.51, "percent_on_the_guest": 5}, "lowest_empty_orbital": {"eV": 2.85, "percent_on_the_guest": 0}}}}, "HSE06": {"moments_and_shares": "Hirshfeld's and Voronoi's, in our DFT code", "nearest_atoms_of_the_replaced_atom_Å": {"Zn": [2.45, 2.45, 2.45], "Mg": [2.52]}, "by_charge": {"+1": {"nearest_atoms_Å": {"Mg": [1.89], "Zn": [2.05, 3.37, 3.38]}, "guest_off_its_site_Å": 0.64, "largest_move_of_a_host_atom_Å": 0.52, "the_cell's_moment_μB": 0, "highest_filled_orbital": {"eV": -0.2, "percent_on_the_guest": 0}, "lowest_empty_orbital": {"eV": 3.22, "percent_on_the_guest": 2}}, "-1": {"nearest_atoms_Å": {"Mg": [1.86], "Zn": [1.97, 2.98, 3.06]}, "guest_off_its_site_Å": 1.32, "largest_move_of_a_host_atom_Å": 0.85, "the_cell's_moment_μB": 0, "highest_filled_orbital": {"eV": 0.68, "percent_on_the_guest": 5}, "lowest_empty_orbital": {"eV": 3.42, "percent_on_the_guest": 1}}}}, "DD-RSH-CAM": {"moments_and_shares": "Hirshfeld's and Voronoi's, in our DFT code", "nearest_atoms_of_the_replaced_atom_Å": {"Zn": [2.45, 2.46, 2.46], "Mg": [2.51]}, "by_charge": {"+1": {"nearest_atoms_Å": {"Mg": [1.86], "Zn": [2.03, 3.32, 3.33]}, "guest_off_its_site_Å": 0.62, "largest_move_of_a_host_atom_Å": 0.48, "the_cell's_moment_μB": 0, "highest_filled_orbital": {"eV": -0.2, "percent_on_the_guest": 0}, "lowest_empty_orbital": {"eV": 3.87, "percent_on_the_guest": 5}}, "-1": {"nearest_atoms_Å": {"Mg": [1.83], "Zn": [1.95, 2.98, 3.05]}, "guest_off_its_site_Å": 1.33, "largest_move_of_a_host_atom_Å": 0.79, "the_cell's_moment_μB": 0, "highest_filled_orbital": {"eV": 0.95, "percent_on_the_guest": 5}, "lowest_empty_orbital": {"eV": 4.11, "percent_on_the_guest": 1}}}}}, "structure": {"host": {"relaxed_in": "r²SCAN", "relaxed_by": "our DFT code", "cell": {"a": 11.404}, "sites": [["Mg", "4a", 0, 0, 0], ["Zn", "4b", 0.5, 0.5, 0.5], ["Zn", "24g", 0.0001, 0.25, 0.25], ["Se", "16e", 0.128, 0.128, 0.128], ["Se", "16e", 0.6251, 0.6251, 0.6251]], "starting_structure": "an ordered model of a disordered alloy, made by putting other elements into a structure from the Materials Project or the Crystallography Open Database and relaxing it with the learned potential PET-OMat"}, "defect_in_r²SCAN": {"supercell_vectors_Å": [[0.0, 11.404, 0.0], [-11.404, 0.0, 0.0], [0.0, 0.0, 11.404]], "the_16_nearest_atoms_from_the_guest_by_charge_Å": {"+1": [["Mg", -1.23, -1.23, -0.72], ["Zn", 1.31, 1.32, -0.88], ["Zn", 1.64, -1.8, 2.32], ["Zn", -1.82, 1.66, 2.32], ["Se", -0.09, 2.78, -2.23], ["Se", 2.78, -0.08, -2.24], ["Se", -2.91, -0.03, -2.24], ["Se", -0.04, -2.9, -2.24], ["Se", 2.66, 2.68, 0.64], ["Se", -2.83, -2.83, 0.59], ["Se", 2.8, -2.94, 0.58], ["Se", -2.95, 2.81, 0.57], ["Zn", 1.37, -1.52, -3.67], ["Zn", -1.53, 1.39, -3.67], ["Se", 2.74, -0.01, 3.43], ["Se", -0.02, 2.75, 3.44]], "-1": [["Mg", -1.34, -1.29, -0.01], ["Zn", 1.34, 1.39, -0.43], ["Zn", 0.58, -1.01, 2.74], ["Zn", -1.19, 0.75, 2.71], ["Se", 2.76, -0.15, -1.66], ["Se", -0.2, 2.81, -1.66], ["Se", -0.16, -2.99, -1.58], ["Se", -3.04, -0.11, -1.58], ["Zn", 1.23, -1.56, -3.0], ["Zn", -1.62, 1.29, -3.0], ["Se", 2.57, 2.63, 1.28], ["Se", 2.51, -2.83, 1.34], ["Se", -2.88, 2.56, 1.35], ["Se", -2.97, -2.91, 1.27], ["Zn", 4.05, -1.58, -0.08], ["Zn", -1.63, 4.11, -0.09]]}}}, "notes": {"on all the methods": ["Charges from +1 to −1 were calculated, in a supercell of 64 atoms whose images lie 11.4 Å apart. There, at one mean-value k-point, away from Γ, VASP relaxed 58 defect structures with PBEsol, and then, with r²SCAN, the best at each charge that the defect held. A relaxation stops, often at its first step in the second functional, once it is predicted to gain under 4 meV more in the first or 8 meV in the second (16 after its first step), and that gain is counted. One that runs out of steps may have up to 50 meV left. The size correction (after Kumagai and Oba) uses a static permittivity of 9.2. Of the structures in PBEsol, 28 began from random distortions on the reported site, at charges of +1, 0 and −1, and one of these came to no usable end. Where PBEsol left other forms near the best there, the lowest few were relaxed in r²SCAN too. Last, five in PBEsol began from the best structure of a nearby charge. That stage found no clearly lower state that is counted. Since the first supercell's size can decide between close structures, two more of them, at a charge of +1, were relaxed in r²SCAN in a larger one too. No clearly lower state came of that. Each of two sites of Se had its own search through the charges. The numbers here are for the site Se1, on which the defect costs least in r²SCAN, to within 0.05 eV, at a charge of −1.", "The levels on the other site are only for information, and are from r²SCAN's energies in the first supercell, counted from HSE06's valence-band top. On Se2 it costs 0.69 eV more in mid-gap, and has (+1/−1) at 2.09 eV.", "Only the nearest neighbours are listed, so longer bonds may be left out.", "An element's sites are numbered in the order in which the structure lists them.", "Every value leaves out spin–orbit coupling, which in r²SCAN narrows the host's gap by 0.12 eV (6%).", "The host was relaxed with its symmetry kept. On a coarser k-mesh that both codes took, VASP's gap with the supercell's PAW files differs from our DFT code's in HSE06 by −0.019 eV (−0.7%), and in DD-RSH-CAM by −0.023 eV (−0.7%).", "DD-RSH-CAM's share of exact exchange comes from the electronic permittivity in r²SCAN, and wasn't made self-consistent. Fitted to the screening in the random-phase approximation on r²SCAN's bands, its inverse range is 1.22 Å⁻¹.", "The search can still miss a lower structure. In 91 settled defects of a random sample, twelve further random starting structures at each charge that they held lowered the least energy at some Fermi level by over 0.1 eV in 11, in r²SCAN's first supercell. The median of those falls was 0.4 eV (17% of the gap), and the largest 1.9 eV. Counting unstable charges too, 27 of 424 states fell by over 0.1 eV. This record's values include no such further random structures.", "To scale any error here, 0.1 eV is 4% of this crystal's gap in HSE06. The tests and other runs of ours that the methods' notes cite mostly used earlier builds of the programs."], "on r²SCAN": ["Aligned by the mean electrostatic potential, HSE06's valence-band top lies 0.34 eV below r²SCAN's, and its conduction-band bottom 0.20 eV above r²SCAN's, whose gap is 1.95 eV with the supercell's settings. Unless it is said below, a deep level stays put while those edges move, so its depth changes by that edge's shift.", "With r²SCAN, VASP also relaxed the states that are stable or nearly so in a larger supercell, of 128 atoms whose images lie 16.1 Å apart, and corrected them likewise. That changed their energies by +0.03 eV at +1, +0.01 eV at 0 and −0.01 eV at −1. The results include those changes, while the structures are the first cell's. Any other charge takes the change of the nearest one that was repeated. Counting from the valence-band top, the first cell alone gave (+1/−1) at 2.10 eV.", "The level (+1/−1) takes more than one electron at once (negative U), and there the charge 0 lies 0.40 eV higher by a hydrogen-like estimate.", "At a charge of +1, it has 1 Mg at 1.89 Å and 1 Zn at 2.06 Å, where Se had 3 Zn at 2.45 Å and 1 Mg at 2.53 Å (of which 2 Zn are now 3.38 Å away), and lies 0.6 Å off the site. At a charge of −1, it has 1 Mg at 1.86 Å and 1 Zn at 1.98 Å, where Se had 3 Zn at 2.45 Å and 1 Mg at 2.53 Å (of which 2 Zn are now 2.98 to 3.06 Å away), and lies 1.3 Å off the site, and 2 Zn atoms have moved 0.7 to 0.9 Å towards the defect's site.", "These energies put the crystal 8 meV per atom above its competing phases of other formulas, which is within the functional's error, so it is taken as level with them, which narrows the chemical potentials' range or fixes them.", "F₂ is taken as no richer than at 1000 K and 1 bar, and all else is at 0 K.", "HSE06 often makes so wide a gap too narrow, by a few tenths of an eV or, in the widest, by over 2 eV, so levels may lie further from one edge or both than is given, and one just inside the true gap may be missed. The edges' error also passes into the formation energies of charged states, and of those with a shallow or localised carrier.", "The chemical potentials rest on energies at 0 K in r²SCAN, by our DFT code, of the elements, the host and any competing phases, each relaxed within its symmetry and searched for lower magnetic states in small cells. Those phases were picked from lists of known and predicted crystals by earlier calculations and learned potentials' estimates, so one may have been missed. Unmeasured cells that seem to be only the host with a little of the guest weren't counted."], "on HSE06": ["Our DFT code then relaxed the perfect cell and three of the defect's structures in HSE06, on the same lattice. The perfect cell's atoms hardly moved. The valence-band top and the gap of 2.50 eV are HSE06's by our DFT code for the crystal's own cell, whose atoms were relaxed likewise, but on a k-mesh and with its symmetry kept. That hardly changed the gap.", "At each structure's end our DFT code searched for a lower electronic state, with the net spin free. The atoms were held in that search, so it can miss a state that is lower only once they have moved. For the states that count it found none more than 0.03 eV lower.", "With r²SCAN, VASP also relaxed the states that are stable or nearly so in a larger supercell, of 128 atoms whose images lie 16.1 Å apart, and corrected them likewise. That changed their energies by +0.03 eV at +1, +0.01 eV at 0 and −0.01 eV at −1. HSE06 wasn't run in that cell, and its energies at those charges are given the same changes. Any other charge takes the change of the nearest one that was repeated.", "As the Fermi level rises through the gap, the defect's charge goes from +1 to −1. (+1/−1) lies 2.18 eV above the valence-band top and 0.32 eV below the conduction-band bottom. It takes more than one electron at once (negative U), and there the charge 0 lies 0.29 eV higher by a hydrogen-like estimate.", "Counting from the valence-band top, the study from r²SCAN's energies, in the same gap, has (+1/−1) at 2.08 eV.", "At a charge of +1, it has 1 Mg at 1.89 Å and 1 Zn at 2.05 Å, where Se had 3 Zn at 2.45 Å and 1 Mg at 2.53 Å (of which 2 Zn are now 3.37 Å away), and lies 0.6 Å off the site. At a charge of −1, it has 1 Mg at 1.86 Å and 1 Zn at 1.97 Å, where Se had 3 Zn at 2.45 Å and 1 Mg at 2.53 Å (of which 2 Zn are now 2.98 to 3.06 Å away), and lies 1.3 Å off the site, and 2 Zn atoms have moved 0.7 to 0.8 Å towards the defect's site.", "The defect's own relaxation in HSE06 gained 0.01 eV at +1, 0.02 eV at 0 and 0.01 eV at −1.", "HSE06 often makes so wide a gap too narrow, by a few tenths of an eV or, in the widest, by over 2 eV, so levels may lie further from one edge or both than is given, and one just inside the true gap may be missed."], "on DD-RSH-CAM": ["Our DFT code then relaxed the perfect cell and three of the defect's structures in DD-RSH-CAM, on the same lattice. The perfect cell's atoms moved by up to 0.01 Å, which gained 0.01 eV, and the defect's structures were given the same moves beforehand. The valence-band top and the gap of 3.20 eV are DD-RSH-CAM's by our DFT code for the crystal's own cell, whose atoms were relaxed likewise, but on a k-mesh and with its symmetry kept. That hardly changed the gap. DD-RSH-CAM's share of exact exchange falls from 100% at short range to 16% at long range, which is the inverse of the crystal's electronic permittivity, and is half way between at 0.4 Å.", "At each structure's end our DFT code searched for a lower electronic state, with the net spin free. The atoms were held in that search, so it can miss a state that is lower only once they have moved. For the states that count it found none more than 0.03 eV lower.", "With r²SCAN, VASP also relaxed the states that are stable or nearly so in a larger supercell, of 128 atoms whose images lie 16.1 Å apart, and corrected them likewise. That changed their energies by +0.03 eV at +1, +0.01 eV at 0 and −0.01 eV at −1. DD-RSH-CAM wasn't run in that cell, and its energies at those charges are given the same changes. Any other charge takes the change of the nearest one that was repeated.", "As the Fermi level rises through the gap, the defect's charge goes from +1 to −1. (+1/−1) lies 2.52 eV above the valence-band top and 0.68 eV below the conduction-band bottom. It takes more than one electron at once (negative U), and there the charge 0 lies 0.40 eV higher.", "Counting from the valence-band top, the study from r²SCAN's energies, in HSE06's gap of 2.5 eV, has (+1/−1) at 2.08 eV. That puts (+1/−1) 0.42 eV below HSE06's conduction-band bottom.", "At a charge of +1, it has 1 Mg at 1.86 Å and 1 Zn at 2.03 Å, where Se had 3 Zn at 2.45 Å and 1 Mg at 2.52 Å (of which 2 Zn are now 3.32 Å away), and lies 0.6 Å off the site. At a charge of −1, it has 1 Mg at 1.83 Å and 1 Zn at 1.95 Å, where Se had 3 Zn at 2.45 Å and 1 Mg at 2.52 Å (of which 2 Zn are now 2.98 to 3.05 Å away), and lies 1.3 Å off the site, and 2 Zn atoms have moved 0.7 to 0.8 Å towards the defect's site.", "The defect's own relaxation in DD-RSH-CAM gained 0.03 eV at +1, 0.05 eV at 0 and 0.05 eV at −1.", "The following capture's numbers are only for information, and aren't settled, since one of its two states isn't counted as stable. At a charge of −1 the defect can capture a hole from the valence-band top, which frees 2.11 eV. The atoms then move, by 7.0 amu^½ Å in mass-weighted distance, and give 0.92 eV to phonons, so the emission peaks at 1.20 eV. Of that relaxation, 0.09 eV is the correction for the cell's size, mostly for the ions' polarisation beyond it. The motion and its forces are only those within the cell. By the forces that set off that motion, the phonons' mean energy is 22 meV, and so the Huang–Rhys factor is 42. That makes the band 0.33 eV wide at half its height in the cold, and 0.53 eV at 300 K. The two states' parabolas cross 0.39 eV up, which is the classical barrier to capture without light. Any error in DD-RSH-CAM's gap passes into these energies. This capture is at the level (0/−1), 2.11 eV above the valence-band top and 1.09 eV below the conduction-band bottom. That isn't among the levels above, since the state at a charge of 0 misses being stable by 0.40 eV where it comes nearest. In that state, with one unpaired electron and 48% of the atoms' spin on two Zn, it has 1 Mg at 1.86 Å and 1 Zn at 1.99 Å, where Se had 3 Zn at 2.45 Å and 1 Mg at 2.52 Å (of which 2 Zn are now 2.90 Å away), and lies 0.8 Å off the site."]}, "run_times": ["HSE06 single point, with a search for lower states, in our DFT code (64 atoms): 937 s on 8 vCPUs (Intel Xeon).", "HSE06 relaxation, with a search for lower states, in our DFT code, 4 runs (64 atoms): 233 to 1,723 s each on 8 vCPUs (AMD EPYC, Intel Xeon).", "HSE06 band edges of the host in our DFT code, 2 runs (16 atoms): 49 to 53 s each on 16 vCPUs (AMD EPYC).", "HSE06 relaxation of the host's own cell in our DFT code (16 atoms): 105 s on 8 vCPUs (Intel Xeon).", "DD-RSH-CAM single point, with a search for lower states, in our DFT code, 2 runs (64 atoms): 682 to 1,176 s each on 8 vCPUs (AMD EPYC, Intel Xeon).", "DD-RSH-CAM relaxation, with a search for lower states, in our DFT code, 4 runs (64 atoms): 843 to 3,138 s each on 8 vCPUs (Intel Xeon).", "DD-RSH-CAM band edges of the host in our DFT code, 2 runs (16 atoms): 158 to 163 s each on 16 vCPUs (Intel Xeon).", "DD-RSH-CAM relaxation of the host's own cell in our DFT code (16 atoms): 224 s on 8 vCPUs (Intel Xeon).", "HSE06 single point of a reference in our DFT code, 2 runs (2 to 3 atoms): 5 to 26 s each on 8 vCPUs (AMD EPYC).", "r²SCAN single point, with a search for lower states, in our DFT code, 3 runs (64 atoms): 113 to 148 s each on 8 vCPUs (Intel Xeon).", "r²SCAN single point of a reference in our DFT code, 2 runs (2 to 3 atoms): 5 to 14 s each on 8 vCPUs (AMD EPYC, Intel Xeon)."]}